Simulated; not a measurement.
{"subject": "A step of wet etching: the Ga–P bond of Ga(OH)₂(H₂O)–PH₂, attacked in water by OH⁻, with 4 further water molecules", "context": "The cluster is a free molecule that stands for one site of GaP, with no lattice to hold it. A metal starts with at most four neighbours here, fewer than it has in many solids, and so may react far more easily than its film. Its levels include its uptake of water, which is taken to be fast, so they aren't like for like with a nonmetal's. It can take up only the case's own few waters, which it shares with any second metal, so it may still have too few. The etchant is met in TMAH, KOH and ammonia baths. Clusters and etchants are crossed systematically, so this needn't be a workable etch, and one step's rate isn't a film's etch rate.", "cluster_smiles": "[OH][Ga:1]([OH])(<-[OH2])[PH2:2]", "etchant_smiles": "[OH-:3]", "numbered_atoms": "1 is the centre, 2 leaves it, and 3 or an atom like it attacks. Protons on N, O, S and halogens are free to move, so the names are of the starting forms.", "total_charge": -1, "method": {"search": "A learned potential (OrbMol-v2), with a correction for the solvent that we fitted to DFT, searched at random for the complexes, intermediates and saddles, with protons passing directly or by way of the other molecules. It kept only paths on which the named etchant breaks the named bond, though a water may bind the centre too, and which leave the cluster's other bonds whole. So an attack by another of the molecules, on another bond or on a capping group may be faster. Most of that search ran on a quicker network that we taught to copy the potential, which then refined the lowest. A second search tried more of the waters on each metal, and other ways of sharing them and their protons, at the minima and saddles of the likelier paths, and a third did so again at those that then seemed to decide the barrier. DFT converged those that seemed clearly lower, and ωB97M-V chose among them. B3LYP-D4 binds each of a metal's ligands about 10 kJ/mol more weakly than ωB97M-V. That, and its liking for H₃O⁺, were then allowed for in choosing those forms, the paths and the side wells. All structures are closed shells, so no path by way of radicals, or of the solid's own electrons and holes, was searched.", "structures_and_vibrations": "B3LYP-D4 in PySCF, in a C-PCM continuum of water with SMD's radii (but at least 2 Å for metals), then converged the lowest candidates, followed each saddle downhill to both its ends by relaxations in short steps, and gave the vibrations, by differences of its forces. Its basis is def2-SVP on H to F, and def2-TZVP on heavier atoms without the main groups' f functions, with diffuse functions on N, chalcogens and halogens. Every structure, vibration and energy here is from DFT or beyond. ", "energies": "Final energies are single points by PySCF, in the def2-TZVPD basis with density fitting, in SMD's continuum of water at 25 °C, with SMD18's radii for Br and I and at least 2 Å for each metal. Elements past Kr have def2's scalar-relativistic core potentials, and there is no other relativity, no spin–orbit coupling and no counterpoise correction. The second continuum is C-PCM, with 1.2 times the van der Waals radii (1.32 Å for H, and at least 2.4 Å for metals) and no surface tensions. The values in a vacuum are on the same structures. There most ions with two or more negative charges don't bind their last electrons, which only the basis holds in. CCSD(T) is a composite estimate of its basis limit in a vacuum, with ωB97M-V's solvation energy added: Hartree–Fock in quadruple zeta, MP2's correlation extrapolated from triple and quadruple zeta (both by PySCF), and Psi4's DLPNO-CCSD(T) less its local MP2 in triple zeta, with its normal cut-offs, but for a tight one on pairs and looser ones on triples. The bases are jun-cc-pV(n+d)Z for H, B to F and Al to Cl, cc-pwCVnZ for the d block, and aug-cc-pwCVnZ less its highest diffuse shell for the heavier p block, with core potentials from Cu on. The d block's outer cores and the heavier p block's d shells are correlated, and other cores are frozen. On 14 small reactions of ours, the local approximation was 0.014 eV (0.6% of their mean size) from canonical CCSD(T) on average, and at most 0.04 eV (3%), and bound every complex a little too weakly.", "charges_and_bond_orders": "Charges, Wiberg's bond orders (both in intrinsic atomic orbitals) and frontier levels are ωB97M-V's in SMD. Atoms are numbered by their lines in that point's own structure, and angles are in degrees.", "free_energies": "A free energy adds to each method's energy the zero-point and thermal terms of a rigid rotor and harmonic oscillator, with Grimme's free-rotor entropy for soft modes, at 1 mol/L. Each state is the lowest arrangement that was found for it, with no symmetry number or entropy of conformers, so values are for one bond. Changes of conformer and of hydrogen bonds, the moves of protons away from an intermediate's centre or within the reactants' and products' complexes, and a metal's uptake of water are all taken to be fast.", "barriers_and_rates": "The barrier is the largest rise in free energy along the path, from the separate reactants, their complex, or any intermediate that is reached before that rise's top. B3LYP-D4, with estimated thermal terms, judges which minima off the path are so reached. But where such a minimum seemed deep enough to raise the barrier, and its way in lay within about 30 kJ/mol of that top, ωB97M-V at 25 °C settles it for all methods. Every method's barrier is along the path that is lowest by ωB97M-V, which needn't be its own lowest. Rates are Eyring's, with no tunnelling or recrossing. The continuum is that of pure water at 25 °C at every temperature, which is a rough stand-in for a hot or concentrated bath, and its own entropy is counted in the energy. Bringing molecules together costs a gas's entropy here, so a barrier from the separate reactants probably grows too fast with temperature, by roughly 15 kJ/mol in 100 K, and these rates give no reliable activation energy."}, "known_errors": "These calculations missed their check against measurements, in every method. On 31 measured rates of molecules in water, ωB97M-V's barriers are 13 kJ/mol (17%) off on average, which is over a hundredfold in rate. It orders 49 of 53 clearly different pairs of molecules' rates rightly, but its differences are about as far off as the measured ones are large. Against 19 etch rates of Si, Ge and their compounds, each taken as one site's barrier, it's 27 kJ/mol (30%) off, and orders only 16 of 21 clear pairs rightly, so it doesn't predict selectivities. Its 22 activation energies are 30 kJ/mol (51%) too low on average. No molecule tested an oxidation, fluoride's attack on Si, or any bond of Si or Ge but Si–O, and nothing tested HfO₂, ZrO₂, a low-k film or any III–V compound but AlN. For metals, ωB97M-V's barriers are 15 kJ/mol (29%) too low on average for eight exchanges on dissolved Al and Ga. Against nine etch rates of metals' oxides they are 44 (54%) too low, and order only 8 of 14 clear pairs rightly. Water's own path also runs in such a bath, so a barrier above water's doesn't mean that this etchant slows the step. In our own tests, three new searches in place of the one, with an earlier and less thorough way of following them up, moved 102 barriers by 4 kJ/mol (6%) on average, 13 of them by over 10, and by at most 26. Converging and vibrating the structures again in a triple-zeta basis on every atom moved 21 smaller cases' barriers by 1.2 kJ/mol (1.4%) on average, and by at most 4. The forces leave out the grid's response. Adding it, on a finer grid, moved 34 structures' free energies by 0.3 kJ/mol on average (0.4% of a typical barrier), and by at most 3.", "separate_reactants": {"about": "The zero of every level is the cluster alone at 1 mol/L, and the etchant together with its waters at 1 mol/L, each in the continuum. Its metal has taken up no more water there, so the other levels include any that it then binds. The etchant's waters are arranged as in a further search, for forms with fewer hydrogen bonds, whose softer vibrations lower the free energy. ", "cluster": {"centre": "Ga2", "centre's_charge": 1.12, "centre's_neighbours": [{"atoms": "Ga2–P5", "group": "PH₂, which leaves", "length_ang": 2.334, "bond_order": 0.93, "charge": -0.23}, {"atoms": "Ga2–O1", "group": "OH", "length_ang": 1.851, "bond_order": 0.69, "charge": -0.94, "hydrogen_bonds_accepted": 0, "angle_from_the_leaving_atom": 122}, {"atoms": "Ga2–O3", "group": "OH", "length_ang": 1.849, "bond_order": 0.69, "charge": -0.94, "hydrogen_bonds_accepted": 0, "angle_from_the_leaving_atom": 123}, {"atoms": "Ga2–O4", "group": "OH₂", "length_ang": 2.085, "bond_order": 0.33, "charge": -0.68, "hydrogen_bonds_accepted": 0, "angle_from_the_leaving_atom": 106}], "highest_filled_eV": -9.185, "lowest_empty_eV": 0.52}, "etchant_with_its_waters": {"molecules": "OH⁻ + 4 H₂O", "highest_filled_eV": -9.997}}, "mechanism": "hydrolysis, in which the metal's uptake of water isn't counted as a step of its own", "lowest_path_found": [{"point": "the reactants' complex", "molecules": "GaH₅PO₃⁻ + 5 H₂O", "free_energy_at_25_C_kJ_per_mol": {"ωB97M-V": -49.0, "PBE0-D3(BJ)": -53.4, "r²SCAN-D4": -55.6, "LC-ωPBE-D3(BJ)": -44.1, "ωB97M-V in C-PCM": -71.7}, "energy_without_thermal_terms_by_ωB97M-V_kJ_per_mol": -132.5, "centre": "Ga2", "centre's_charge": 1.09, "centre's_neighbours": [{"atoms": "Ga2–P5", "group": "PH₂, which leaves", "length_ang": 2.357, "bond_order": 0.9, "charge": -0.26}, {"atoms": "Ga2–O1", "group": "OH", "length_ang": 1.884, "bond_order": 0.61, "charge": -0.9, "hydrogen_bonds_accepted": 1, "angle_from_the_leaving_atom": 119}, {"atoms": "Ga2–O3", "group": "OH", "length_ang": 1.886, "bond_order": 0.61, "charge": -0.9, "hydrogen_bonds_accepted": 1, "angle_from_the_leaving_atom": 114}, {"atoms": "Ga2–O6", "group": "OH", "length_ang": 1.902, "bond_order": 0.57, "charge": -0.87, "hydrogen_bonds_accepted": 2, "angle_from_the_leaving_atom": 111}]}, {"point": "saddle 1", "what": "Between the two ends of its descents, Ga2–O4 forms and Ga2–P5 breaks.", "unstable_mode_per_cm": "19i", "that_mode_mostly_changes": ["Ga2–P5"], "free_energy_at_25_C_kJ_per_mol": {"ωB97M-V": 42.3, "PBE0-D3(BJ)": 38.3, "r²SCAN-D4": 35.3, "LC-ωPBE-D3(BJ)": 48.3, "ωB97M-V in C-PCM": 22.6}, "energy_without_thermal_terms_by_ωB97M-V_kJ_per_mol": -26.4, "centre": "Ga2", "centre's_charge": 1.32, "centre's_neighbours": [{"atoms": "Ga2–P5", "group": "PH₂, which leaves", "length_ang": 3.701, "bond_order": 0.1, "charge": -0.73}, {"atoms": "Ga2–O1", "group": "OH", "length_ang": 1.848, "bond_order": 0.68, "charge": -0.95, "hydrogen_bonds_accepted": 0, "angle_from_the_leaving_atom": 90}, {"atoms": "Ga2–O3", "group": "OH", "length_ang": 1.854, "bond_order": 0.64, "charge": -0.89, "hydrogen_bonds_accepted": 1, "angle_from_the_leaving_atom": 79}, {"atoms": "Ga2–O4", "group": "OH₂", "length_ang": 1.951, "bond_order": 0.45, "charge": -0.72, "hydrogen_bonds_accepted": 0, "angle_from_the_leaving_atom": 161}, {"atoms": "Ga2–O6", "group": "OH", "length_ang": 1.848, "bond_order": 0.65, "charge": -0.91, "hydrogen_bonds_accepted": 1, "angle_from_the_leaving_atom": 63}]}, {"point": "intermediate 1", "what": "an intermediate with the bond broken, and no new group other than water on the metal", "molecules": "GaH₅O₄ + H₂P⁻ + 4 H₂O", "free_energy_at_25_C_kJ_per_mol": {"ωB97M-V": 28.0, "PBE0-D3(BJ)": 19.9, "r²SCAN-D4": 16.8, "LC-ωPBE-D3(BJ)": 32.6, "ωB97M-V in C-PCM": 7.8}, "energy_without_thermal_terms_by_ωB97M-V_kJ_per_mol": -46.1, "centre": "Ga2", "centre's_charge": 1.37, "centre's_neighbours": [{"atoms": "Ga2–P5", "group": "PH₂, which leaves", "length_ang": 4.112, "bond_order": 0, "charge": -0.63}, {"atoms": "Ga2–O1", "group": "OH₂", "length_ang": 1.946, "bond_order": 0.45, "charge": -0.74, "hydrogen_bonds_accepted": 0, "angle_from_the_leaving_atom": 46}, {"atoms": "Ga2–O3", "group": "OH", "length_ang": 1.85, "bond_order": 0.65, "charge": -0.9, "hydrogen_bonds_accepted": 1, "angle_from_the_leaving_atom": 141}, {"atoms": "Ga2–O4", "group": "OH", "length_ang": 1.85, "bond_order": 0.65, "charge": -0.9, "hydrogen_bonds_accepted": 1, "angle_from_the_leaving_atom": 70}, {"atoms": "Ga2–O9", "group": "OH", "length_ang": 1.842, "bond_order": 0.7, "charge": -0.94, "hydrogen_bonds_accepted": 0, "angle_from_the_leaving_atom": 99}]}, {"point": "saddle 2", "what": "Between the two ends of its descents, H11 moves from O1 to P5.", "unstable_mode_per_cm": "801i", "that_mode_mostly_changes": ["P5–H11", "O1–H11"], "free_energy_at_25_C_kJ_per_mol": {"ωB97M-V": 23.4, "PBE0-D3(BJ)": 15.1, "r²SCAN-D4": 8.2, "LC-ωPBE-D3(BJ)": 25.6, "ωB97M-V in C-PCM": 6.9}, "energy_without_thermal_terms_by_ωB97M-V_kJ_per_mol": -41.1, "note": "By ωB97M-V, with the thermal terms, it lies under a neighbouring minimum, and so is no barrier from that side.", "centre": "Ga2", "centre's_charge": 1.36, "centre's_neighbours": [{"atoms": "Ga2–P5", "group": "PH₂, which leaves", "length_ang": 4.048, "bond_order": 0, "charge": -0.53}, {"atoms": "Ga2–O1", "group": "OH₂", "length_ang": 1.912, "bond_order": 0.5, "charge": -0.77, "hydrogen_bonds_accepted": 0, "angle_from_the_leaving_atom": 44}, {"atoms": "Ga2–O3", "group": "OH", "length_ang": 1.854, "bond_order": 0.66, "charge": -0.9, "hydrogen_bonds_accepted": 1, "angle_from_the_leaving_atom": 98}, {"atoms": "Ga2–O4", "group": "OH", "length_ang": 1.852, "bond_order": 0.67, "charge": -0.89, "hydrogen_bonds_accepted": 1, "angle_from_the_leaving_atom": 139}, {"atoms": "Ga2–O9", "group": "OH", "length_ang": 1.859, "bond_order": 0.63, "charge": -0.9, "hydrogen_bonds_accepted": 1, "angle_from_the_leaving_atom": 72}], "other_changing_bonds": [{"atoms": "O1–H11", "length_ang": 1.154, "bond_order": 0.48}, {"atoms": "P5–H11", "length_ang": 1.845, "bond_order": 0.42}]}, {"point": "the products' complex", "molecules": "GaH₄O₄⁻ + H₃P + 4 H₂O", "free_energy_at_25_C_kJ_per_mol": {"ωB97M-V": -56.3, "PBE0-D3(BJ)": -47.5, "r²SCAN-D4": -55.5, "LC-ωPBE-D3(BJ)": -51.6, "ωB97M-V in C-PCM": -72.8}, "energy_without_thermal_terms_by_ωB97M-V_kJ_per_mol": -121.8, "centre": "Ga2", "centre's_charge": 1.33, "centre's_neighbours": [{"atoms": "Ga2–P5", "group": "PH₃, which leaves", "length_ang": 4.082, "bond_order": 0, "charge": 0.05}, {"atoms": "Ga2–O1", "group": "OH", "length_ang": 1.88, "bond_order": 0.58, "charge": -0.87, "hydrogen_bonds_accepted": 2}, {"atoms": "Ga2–O3", "group": "OH", "length_ang": 1.862, "bond_order": 0.63, "charge": -0.9, "hydrogen_bonds_accepted": 1}, {"atoms": "Ga2–O4", "group": "OH", "length_ang": 1.857, "bond_order": 0.68, "charge": -0.95, "hydrogen_bonds_accepted": 0}, {"atoms": "Ga2–O9", "group": "OH", "length_ang": 1.871, "bond_order": 0.61, "charge": -0.9, "hydrogen_bonds_accepted": 1}]}], "barrier": {"at_25_C_kJ_per_mol": {"ωB97M-V": 91.2, "PBE0-D3(BJ)": 91.7, "r²SCAN-D4": 90.9, "LC-ωPBE-D3(BJ)": 92.4, "ωB97M-V in C-PCM": 94.4}, "range_over_the_methods_kJ_per_mol": 3.5, "that_range_as_percent_of_ωB97M-V's_barrier": 4, "by_ωB97M-V_it_runs": "from the reactants' complex to saddle 1", "its_parts_by_ωB97M-V_kJ_per_mol": {"energy_in_a_vacuum": 166.5, "the_continuum": -60.4, "zero_point_energy": -9.9, "thermal_enthalpy": 1.9, "minus_T_times_entropy": -6.9}, "the_same_rise_by_the_structures'_B3LYP-D4_kJ_per_mol": 102.5}, "rates": [{"celsius": 25, "barrier_by_ωB97M-V_kJ_per_mol": 91.2, "log10_of_the_rate_per_second_with_1_mol_per_L_of_etchant": {"ωB97M-V": -3.2, "PBE0-D3(BJ)": -3.3, "r²SCAN-D4": -3.1, "LC-ωPBE-D3(BJ)": -3.4, "ωB97M-V in C-PCM": -3.7}}, {"celsius": 80, "barrier_by_ωB97M-V_kJ_per_mol": 90.3, "log10_of_the_rate_per_second_with_1_mol_per_L_of_etchant": {"ωB97M-V": -0.5, "PBE0-D3(BJ)": -0.6, "r²SCAN-D4": -0.4, "LC-ωPBE-D3(BJ)": -0.7, "ωB97M-V in C-PCM": -1.0}}], "another_path": {"mechanism": "hydrolysis, in which the metal's uptake of water isn't counted as a step of its own", "points": ["the reactants' complex", {"point": "saddle 3", "what": "Between the two ends of its descents, H20 moves from O8 to P5.", "unstable_mode_per_cm": "217i", "that_mode_mostly_changes": ["O8–H20"], "free_energy_at_25_C_kJ_per_mol": {"ωB97M-V": 55.5, "PBE0-D3(BJ)": 40.0, "r²SCAN-D4": 34.0, "LC-ωPBE-D3(BJ)": 45.3, "ωB97M-V in C-PCM": 40.5}, "energy_without_thermal_terms_by_ωB97M-V_kJ_per_mol": -15.6, "centre": "Ga2", "centre's_charge": 1.18, "centre's_neighbours": [{"atoms": "Ga2–P5", "group": "PH₃, which leaves", "length_ang": 2.406, "bond_order": 0.67, "charge": 0.14}, {"atoms": "Ga2–O1", "group": "OH", "length_ang": 1.872, "bond_order": 0.61, "charge": -0.91, "hydrogen_bonds_accepted": 1, "angle_from_the_leaving_atom": 104}, {"atoms": "Ga2–O3", "group": "OH", "length_ang": 1.848, "bond_order": 0.67, "charge": -0.92, "hydrogen_bonds_accepted": 1, "angle_from_the_leaving_atom": 110}, {"atoms": "Ga2–O6", "group": "OH", "length_ang": 1.853, "bond_order": 0.69, "charge": -0.94, "hydrogen_bonds_accepted": 0, "angle_from_the_leaving_atom": 113}], "other_changing_bonds": [{"atoms": "P5–H20", "length_ang": 1.492, "bond_order": 0.81}, {"atoms": "O8–H20", "length_ang": 1.605, "bond_order": 0.16}]}, {"point": "intermediate 2", "what": "an intermediate with the bond whole, and no new group other than water on the metal", "molecules": "GaH₆PO₃ + OH⁻ + 4 H₂O", "free_energy_at_25_C_kJ_per_mol": {"ωB97M-V": 39.6, "PBE0-D3(BJ)": 32.2, "r²SCAN-D4": 24.3, "LC-ωPBE-D3(BJ)": 31.3, "ωB97M-V in C-PCM": 26.7}, "energy_without_thermal_terms_by_ωB97M-V_kJ_per_mol": -29.6, "centre": "Ga2", "centre's_charge": 1.18, "centre's_neighbours": [{"atoms": "Ga2–P5", "group": "PH₃, which leaves", "length_ang": 2.465, "bond_order": 0.6, "charge": 0.28}, {"atoms": "Ga2–O1", "group": "OH", "length_ang": 1.843, "bond_order": 0.67, "charge": -0.94, "hydrogen_bonds_accepted": 1, "angle_from_the_leaving_atom": 104}, {"atoms": "Ga2–O3", "group": "OH", "length_ang": 1.842, "bond_order": 0.71, "charge": -0.93, "hydrogen_bonds_accepted": 0, "angle_from_the_leaving_atom": 108}, {"atoms": "Ga2–O4", "group": "OH", "length_ang": 1.849, "bond_order": 0.66, "charge": -0.92, "hydrogen_bonds_accepted": 1, "angle_from_the_leaving_atom": 105}]}, {"point": "saddle 4", "what": "Between the two ends of its descents, Ga2–O10 forms and Ga2–P5 breaks.", "unstable_mode_per_cm": "107i", "that_mode_mostly_changes": ["Ga2–O10"], "free_energy_at_25_C_kJ_per_mol": {"ωB97M-V": 48.6, "PBE0-D3(BJ)": 47.2, "r²SCAN-D4": 35.3, "LC-ωPBE-D3(BJ)": 43.4, "ωB97M-V in C-PCM": 34.4}, "energy_without_thermal_terms_by_ωB97M-V_kJ_per_mol": -27.2, "centre": "Ga2", "centre's_charge": 1.15, "centre's_neighbours": [{"atoms": "Ga2–P5", "group": "PH₃, which leaves", "length_ang": 2.431, "bond_order": 0.62, "charge": 0.31}, {"atoms": "Ga2–O1", "group": "OH", "length_ang": 1.863, "bond_order": 0.63, "charge": -0.91, "hydrogen_bonds_accepted": 1, "angle_from_the_leaving_atom": 112}, {"atoms": "Ga2–O3", "group": "OH", "length_ang": 1.874, "bond_order": 0.65, "charge": -0.96, "hydrogen_bonds_accepted": 0, "angle_from_the_leaving_atom": 105}, {"atoms": "Ga2–O4", "group": "OH", "length_ang": 1.854, "bond_order": 0.66, "charge": -0.91, "hydrogen_bonds_accepted": 1, "angle_from_the_leaving_atom": 110}, {"atoms": "Ga2–O10", "group": "OH", "length_ang": 2.647, "bond_order": 0.15, "charge": -0.91, "hydrogen_bonds_accepted": 2, "angle_from_the_leaving_atom": 71}]}, "the products' complex"], "barrier_at_25_C_kJ_per_mol": {"ωB97M-V": 104.5, "PBE0-D3(BJ)": 100.6, "r²SCAN-D4": 90.9, "LC-ωPBE-D3(BJ)": 89.4, "ωB97M-V in C-PCM": 112.3}}, "net_reaction": {"about": "That bond's reaction with the neutral reagent, between separate molecules in the continuum with no explicit water, each at 1 mol/L but for water, which is pure. Against eight measured equilibria, ωB97M-V's net reactions are 28 kJ/mol (109%) too favourable for the four in which HF replaces a borate's OH, and 6 (47%) off on average for the rest.", "smiles": "O + [OH][Ga]([OH])(<-[OH2])[PH2] >> P + [OH][Ga]([OH])([OH])<-[OH2]", "free_energy_at_25_C_kJ_per_mol": {"ωB97M-V": -19.5, "PBE0-D3(BJ)": -9.1, "r²SCAN-D4": -17.5, "LC-ωPBE-D3(BJ)": -17.4, "CCSD(T)": -17.9, "ωB97M-V in C-PCM": -21.0}, "energy_without_thermal_terms_by_ωB97M-V_kJ_per_mol": -0.2}, "starts_in_the_search": 9254, "doubts": ["Some of these results are doubtful; see the notes after them."], "series": ["Ga(OH)₂(H₂O) bound to an element of group V, in which what changes is the group that leaves", "M(OH)₂(H₂O)–PH₂, in which what changes is the element M", "Ga(OH)₂(H₂O)–PH₂ with each etchant"], "structures_ang": {"the separate cluster": ["O -1.151 -0.376 1.801", "Ga -0.416 0.372 0.276", "O -0.012 2.095 0.812", "O 1.518 -0.405 0.326", "P -1.247 -0.120 -1.848", "H -1.547 -1.241 1.620", "H 0.282 2.644 0.070", "H 1.588 -1.322 0.006", "H 1.930 -0.399 1.209", "H -0.044 0.250 -2.509", "H -0.902 -1.498 -1.764"], "the reactants' complex": ["O -0.991 -1.397 0.816", "Ga -1.517 0.403 0.989", "O -0.316 0.947 2.338", "O 1.943 -1.233 -1.931", "P -3.770 0.901 1.468", "O -0.980 1.185 -0.660", "O -0.776 -0.779 -2.588", "O 1.682 -1.729 0.709", "O 1.661 1.496 -1.214", "O 2.239 0.912 1.471", "H -1.369 -1.787 0.013", "H -0.592 1.781 2.745", "H 1.915 -1.511 -0.974", "H 2.650 -1.749 -2.345", "H -3.905 -0.104 2.465", "H -4.292 0.087 0.425", "H -1.540 1.936 -0.906", "H 0.161 -1.031 -2.459", "H -0.912 -0.062 -1.922", "H 1.998 -0.857 1.041", "H 0.689 -1.647 0.760", "H 1.879 0.615 -1.582", "H 0.687 1.437 -1.029", "H 1.316 0.983 1.834", "H 2.141 1.204 0.536"], "saddle 1": ["O -1.722 0.033 -0.336", "Ga -0.011 -0.445 0.174", "O -0.028 -1.123 1.899", "O 0.990 1.207 0.451", "P -0.793 -4.004 -0.476", "O 1.004 -1.322 -1.097", "O 0.954 0.136 -3.323", "O -1.270 0.586 3.540", "O 1.371 2.377 -1.861", "O -0.231 2.707 2.219", "H -1.780 0.132 -1.297", "H -0.353 -2.037 1.892", "H 1.167 1.709 -0.408", "H 0.534 1.839 1.096", "H -1.624 -3.966 -1.637", "H 0.038 -5.041 -1.000", "H 0.599 -2.234 -1.111", "H 0.063 0.104 -3.701", "H 0.931 -0.485 -2.536", "H -0.903 0.476 4.431", "H -0.827 -0.116 2.984", "H 1.232 1.605 -2.474", "H 2.285 2.664 -2.011", "H -0.963 3.204 1.822", "H -0.663 1.993 2.761"], "intermediate 1": ["O 0.908 -1.251 0.562", "Ga 1.933 -0.108 -0.635", "O 2.557 1.314 0.371", "O 0.783 0.629 -1.882", "P -1.398 -2.480 -1.078", "O -0.563 0.099 2.284", "O -2.758 -0.004 0.550", "O -1.240 2.039 -0.714", "O 3.180 -1.208 -1.427", "O 0.393 2.560 1.483", "H 0.376 -0.739 1.256", "H 0.189 -1.785 0.013", "H -0.535 1.510 -1.168", "H 0.398 -0.054 -2.452", "H -0.976 -2.307 -2.427", "H -1.409 -3.903 -1.127", "H -0.220 2.512 0.711", "H -2.595 -0.822 0.019", "H 3.263 1.051 0.980", "H -1.834 1.369 -0.314", "H -1.421 0.065 1.803", "H 3.687 -1.701 -0.764", "H -0.236 1.020 2.125", "H -3.715 0.024 0.703", "H 1.233 2.171 1.130"], "saddle 2": ["O -0.163 -0.989 0.810", "Ga 1.426 -0.236 0.057", "O 2.509 -1.655 -0.443", "O 2.033 0.928 1.363", "P -2.079 -1.650 -1.397", "O -1.422 0.611 2.576", "O 1.020 -2.775 -2.491", "O -1.081 2.286 -0.962", "O 1.022 0.704 -1.495", "O -0.028 2.725 1.590", "H -0.944 -1.247 0.001", "H -0.627 -0.418 1.488", "H -1.842 1.692 -0.864", "H 2.899 1.302 1.138", "H -3.170 -2.223 -0.683", "H -2.684 -0.366 -1.528", "H -0.429 2.666 0.691", "H 0.111 -2.506 -2.258", "H 2.660 -2.274 0.286", "H -0.332 1.684 -1.226", "H -1.158 0.439 3.493", "H 0.874 0.100 -2.239", "H -0.959 1.455 2.325", "H 1.573 -2.427 -1.750", "H 0.791 2.173 1.520"], "the products' complex": ["O 1.142 -0.799 0.256", "Ga 1.023 0.754 -0.797", "O -0.337 1.885 -0.215", "O 2.639 1.669 -0.788", "P 0.683 1.885 3.110", "O -2.611 0.372 -0.169", "O -1.135 -1.037 1.810", "O 0.109 -3.032 -0.981", "O 0.422 0.271 -2.503", "O -1.731 -1.274 -2.272", "H 1.968 -0.830 0.762", "H -0.187 2.129 0.715", "H 3.384 1.066 -0.930", "H -0.940 -0.685 -2.448", "H 1.608 0.811 3.058", "H 1.497 2.719 3.922", "H -1.830 0.984 -0.197", "H -0.279 -0.971 1.323", "H -1.762 -0.590 1.202", "H 0.548 -2.279 -0.517", "H -0.608 -2.592 -1.481", "H -0.072 1.354 4.188", "H 1.103 -0.205 -3.000", "H -2.450 -0.232 -0.927", "H -2.185 -1.372 -3.121"], "saddle 3": ["O 2.712 0.082 -0.552", "Ga 1.250 0.377 -1.683", "O 0.321 -1.205 -1.908", "O -2.375 -0.573 -1.584", "P -0.092 1.962 -0.467", "O 1.679 0.968 -3.385", "O 1.637 -0.641 1.903", "O -0.658 0.679 2.275", "O 0.043 -2.504 0.591", "O -2.243 -1.001 1.177", "H 3.289 0.859 -0.508", "H 0.289 -1.715 -1.067", "H -2.424 -0.696 -0.610", "H -1.433 -0.783 -1.791", "H 0.589 3.182 -0.298", "H -1.264 2.369 -1.127", "H 1.979 1.889 -3.377", "H 2.035 -0.291 1.071", "H 0.834 -0.074 2.092", "H -0.453 1.476 0.897", "H -0.922 1.280 2.987", "H 0.674 -1.939 1.098", "H -0.831 -2.103 0.802", "H -2.946 -1.297 1.773", "H -1.690 -0.302 1.692"], "intermediate 2": ["O 1.493 -0.656 -0.482", "Ga 1.274 0.311 1.071", "O 2.707 1.387 1.500", "O -0.260 1.335 1.203", "P 1.031 -1.403 2.826", "O -0.710 2.424 -1.299", "O -1.943 0.267 -2.535", "O 1.734 1.386 -2.314", "O -2.219 -0.653 1.058", "O -0.947 -1.551 -1.003", "H 0.605 -1.071 -0.719", "H 3.548 0.965 1.272", "H -3.082 -0.350 0.743", "H -1.035 0.727 1.214", "H 2.164 -2.198 3.073", "H 0.036 -2.365 2.576", "H -0.550 2.082 -0.384", "H -1.552 0.171 -3.416", "H -1.548 -0.501 -1.979", "H 1.713 0.600 -1.711", "H 0.928 1.877 -2.041", "H -1.760 -1.063 0.238", "H -1.200 1.693 -1.748", "H 0.695 -0.946 4.113", "H -1.121 -2.469 -1.255"], "saddle 4": ["O 1.825 -0.284 -0.754", "Ga 1.128 0.248 0.890", "O 2.504 1.245 1.680", "O -0.297 1.427 1.016", "P 0.784 -1.650 2.370", "O -0.959 2.278 -1.504", "O -1.574 -0.297 -2.356", "O 1.717 1.948 -2.354", "O -2.551 -0.319 1.261", "O -0.689 -1.360 -0.169", "H 1.124 -0.875 -1.086", "H 3.366 0.835 1.518", "H -3.257 -0.052 0.655", "H -1.135 0.945 1.176", "H 1.032 -2.897 1.774", "H -0.529 -1.786 2.846", "H -0.711 2.046 -0.572", "H -0.970 -0.542 -3.072", "H -1.209 -0.767 -1.523", "H 1.832 1.128 -1.812", "H 0.789 2.200 -2.149", "H -1.869 -0.815 0.679", "H -1.232 1.407 -1.881", "H 1.538 -1.736 3.557", "H -0.660 -2.327 -0.187"]}, "notes_on_the_results": {"doubts": ["For saddle 1: the surface is so flat that the vibrations don't confirm it as a saddle."]}, "run_times": ["search by a learned potential (OrbMol-v2) plus a model of solvation (25 atoms): 875 s on 32 vCPUs (AMD EPYC).", "convergence of saddles, with the descents to their ends, by B3LYP-D4 in C-PCM water, in PySCF, 4 runs (25 atoms): 595 to 1,093 s each on 8 vCPUs (AMD EPYC, Intel Xeon).", "relaxation of the lowest candidates by B3LYP-D4 in C-PCM water, in PySCF, 5 runs (25 atoms): 290 to 668 s each on 8 vCPUs (AMD EPYC, Intel Xeon).", "search by a learned potential (OrbMol-v2) plus a model of solvation, 5 runs (11 to 25 atoms): 83 to 926 s each on 16 vCPUs (AMD EPYC, Intel Xeon).", "vibrations by B3LYP-D4 in C-PCM water, in PySCF, 8 runs (25 atoms): 593 to 999 s each on 16 vCPUs (AMD EPYC, Intel Xeon).", "def2-TZVPD single points in PySCF, in four functionals in SMD water, and in ωB97M-V also in C-PCM and a vacuum, 13 runs (3 to 25 atoms): 18 to 915 s each on 4 vCPUs (AMD EPYC, Intel Xeon).", "relaxation of the lowest candidates by B3LYP-D4 in C-PCM water, in PySCF, 5 runs (3 to 14 atoms): 14 to 141 s each on 4 vCPUs (AMD EPYC).", "vibrations by B3LYP-D4 in C-PCM water, in PySCF, 5 runs (3 to 14 atoms): 7 to 258 s each on 4 vCPUs (AMD EPYC, Intel Xeon).", "search by a learned potential (OrbMol-v2) plus a model of solvation, with no result as it stopped with an error: 64 s on 16 vCPUs (AMD EPYC).", "search by a learned potential (OrbMol-v2) plus a model of solvation, 3 runs (3 to 10 atoms): 10 to 220 s each on 4 vCPUs (AMD EPYC)."]}